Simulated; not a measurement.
{"what": "Modifying a surface, as before an etch: added N, on bare Ir(100)", "coverage": "12 N atoms in the cell, which is 10.2 per nm², or 3/4 for each (1×1) cell of the unreconstructed face", "series": "The coverage changes, through 1, 4, 8, 12 and 16 in the cell.", "method": "Plane-wave PAW DFT in our DFT code, with a smooth cutoff centred on 570 eV, a Γ-centred 3×3 mesh, a dipole correction, and Gaussian smearing of 0.2 eV, extrapolated to zero. Slabs and gases were relaxed in r²SCAN+rVV10. RPBE and rev-vdW-DF2 are single points on the r²SCAN+rVV10 structures and lattice, and of those only rev-vdW-DF2 has dispersion. The cell keeps the untreated lattice, so a modified layer can be strained. Energies have no zero-point, thermal or spin–orbit terms, and none is a barrier. Each slab's energy had a search for lower electronic states, spin-polarised ones included. Each gas is the lowest of a few shapes, in each functional's own lowest spin, which needn't be the measured ground state.", "starting_surface": "Ir₈₀, over 117.6 Å². The slab was cut from the bulk crystal, with 5 atomic layers. The lowest 2 are held at the bulk's places. It lacks any reconstruction that needs a larger cell or another number of atoms, which the real clean face can have.", "search": "Basin hopping with short anneals, on the learned potentials PET-MAD-XS and PET-MAD-S (1.6), which have no spin, tried 19,787 structures, with the added atoms on the surface, in its bonds and beneath it. From the lowest, 400 more were tried on another learned potential. In at least one round the lowest there didn't count, as part of its layer had come off or stood too high. The lowest structures on like materials, at a lower coverage (repeated at other sites) and with other added elements were also tried here, first on a learned potential. The surface's own atoms could move, but none was added or lost. A structure didn't count if a molecule had come off, if two like added atoms had bonded, if one lay among the held atoms, or if it stood over 6 Å above the starting top. DFT calculated 20 of them and relaxed 14, with PET-MAD-S choosing the optimiser's steps. DFT ranked them without spin, apart from the few that had a search for lower states, and then tried 19 of the others again with spin. The lowest in this cell needn't be the real surface's form, nor one that it can reach.", "known_errors": "This kind's check against measurements passed for structures, and missed for energies and levels. In r²SCAN+rVV10, 25 bond lengths of adatoms on metals, Si and Ge were off by a mean 1.3% (0.03 Å), and the commonest site was right in all 30 layers, though for I on Ni(100) the lowest structure was a rebuilt one, and not the measured overlayer. It overbound H, O, Cl and I on metals by a mean 12% of the bond to the free atom (0.41 eV in 14 cases, against a mark of 8%), and by 28% in the four with a halogen. On those 14, rev-vdW-DF2 erred by 12% and RPBE by 5%. They take the lowest calculated coverage, which can be below the measured one. In r²SCAN+rVV10, eight changes of a work function, ionisation energy or electron affinity were off by a mean 38% (0.51 eV, against a mark of 25%), and 11 of 12 measured signs were right. The largest error was 87% (2.6 eV), for O on diamond, where the search found a rebuilt layer that the real surface needn't have. Against nine measured enthalpies of reactions among main-group gases, the bare electronic energies were off by a mean 2% (0.16 eV) in r²SCAN+rVV10, 8% in RPBE, 5% in rev-vdW-DF2 and 2% in HSE06. Against four of tungsten's fluorides, which also lack spin–orbit coupling, r²SCAN+rVV10 overbound by a mean 7% (0.9 eV). Removal energies haven't been checked against measurements, and aren't etch rates. They can jump by several eV between coverages, with how well the hole heals. Of about 1,600 whose remaining atoms another calculation also reached, a fifth were over 10% lower with the rest in its lowest known form. RPBE's removal energies can be far below the others'. In one test each on Si, TiN and HfO₂, relaxing the slabs in RPBE at its own volume raised them by 1, 5 and 19% (up to 0.65 eV), which closed under a fifth of that difference. A second search, twice as hard and from another seed, ended over 0.05 eV a cell above or below the first in 3 of 78 plain overlayers, and in 33 of 76 rebuilt layers. Those 33 differed by a median 3% of the mean reaction energy (0.04 eV), and four by over 10%. On the same structures and one k-point, VASP differed from our DFT code by a mean 0.7% in both 173 reaction energies (0.01 eV) and 100 removal energies (0.03 eV). Lower structures can still have been missed. A rebuilt layer's shift of levels depends on the structure that its search ended in, which all the methods share. In 76 such layers a second search moved it by a mean 22% (0.24 eV) in r²SCAN+rVV10, and by up to 2 eV, with a change of sign. It moved 78 plain overlayers' shifts by a mean 4%, and seven of those by 0.05 to 0.5 eV.", "lowest_structure_in_r²SCAN+rVV10": "Back bonds broken in the cell: 21. Added atoms that lie beneath a neighbour: 0. Atoms other than H, N, O, S and halogens that lie over 1.2 Å from the starting places that they best match: 8 Ir (up to 1.6 Å). With so many moved, another matching of the atoms could give far fewer broken and new bonds. New bonds among the surface's own atoms: 8 Ir–Ir.", "reaction_energies_eV (negative is downhill)": [{"reaction": "1/2 N₂(g) → N(surface)", "mean_from_the_starting_surface": {"r²SCAN+rVV10": 0.02, "RPBE": 0.53, "rev-vdW-DF2": 0.12}, "methods_on_its_sign": "too near zero to tell", "mean_from_8_to_12_in_the_cell": {"r²SCAN+rVV10": 0.6, "RPBE": 1.22, "rev-vdW-DF2": 0.75}}, {"reaction": "N(g) → N(surface)", "mean_from_the_starting_surface": {"r²SCAN+rVV10": -4.77, "RPBE": -4.52, "rev-vdW-DF2": -5.04}, "methods_on_its_sign": "they agree"}, {"reaction": "NH₃(g) → N(surface) + 3/2 H₂(g)", "mean_from_the_starting_surface": {"r²SCAN+rVV10": 1.02, "RPBE": 1.34, "rev-vdW-DF2": 0.96}, "methods_on_its_sign": "they agree"}], "taking_off_an_atom": {"about": "The energy to take one atom of the surface into the gas, alone or with ligands from within 5 Å. PET-MAD-S ranked up to 12 unlike atoms that have enough within that reach, mostly with only their own and the nearest others, and DFT relaxed what the easiest of those left behind. That had no further search, so each value is an upper bound on its reaction's energy in this cell. A lone atom was taken from a modified site. Bonds and moves are net changes, since a like atom can drop into the hole. Only these products were tried.", "from_this_surface": [{"leaves_as": "Ir(g)", "its_unpaired_electrons_in_r²SCAN+rVV10": 3, "energy_eV": {"r²SCAN+rVV10": 8.64, "RPBE": 7.25, "rev-vdW-DF2": 8.67}, "methods_on_the_sign": "they agree", "bonds_cut": {"Ir–Ir": 6, "Ir–N": 2}, "net_bonds_gained_by_the_rest": {"Ir–Ir": -1}, "atoms_tried": 10, "largest_move_of_the_rest_Å": 0.84}], "from_the_starting_surface": [{"leaves_as": "Ir(g)", "its_unpaired_electrons_in_r²SCAN+rVV10": 3, "energy_eV": {"r²SCAN+rVV10": 8.32, "RPBE": 7.08, "rev-vdW-DF2": 8.44}, "methods_on_the_sign": "they agree", "bonds_cut": {"Ir–Ir": 8}, "atoms_tried": 1, "largest_move_of_the_rest_Å": 0.06}]}, "the_modified_layer": {"about": "All in r²SCAN+rVV10, as means over each group. For the surface's own atoms, two numbers are the values before and after the modification. Bonds are judged by distance. A back bond joins two of the starting surface's atoms, other than H and terminal groups, and counts as broken once it's 25% longer or another atom has gone into it. ICOHP (more negative for a stronger covalent bond, and not a bond energy) and the bond order ICOBI come from our DFT code's own, still provisional projection, and compare only between bonds of the same elements. Bader's charges are left out where their basins are in doubt. Löwdin's depend on the projection, and show only trends.", "added_atoms": [{"atoms": "12 N, bonded to 3 Ir", "height_over_those_Å": 0.85, "Bader_charge_e": -0.78, "Löwdin_charge_e": -0.63, "N–Ir": {"length_Å": 1.946, "range_Å": [1.89, 2.05], "ICOHP_eV": -5.05, "ICOBI": 0.69}}], "lowest_and_highest_added_atom_over_the_starting_top_Å": [0.96, 1.38], "mean_distance_to_the_nearest_like_added_atom_Å": {"N": 2.76}, "the_surface's_atoms": [{"atoms": "1 Ir, bonded to 1 N of the added atoms", "rise_Å": 0.01, "Bader_charge_e": [-0.06, 0.28], "change_of_Löwdin_charge_e": 0.27, "back_bonds_an_atom": {"before": 8.0, "kept": 7.0, "broken": 1.0, "new": {"Ir": 1.0}}, "kept_back_bonds": {"to": "Ir", "length_Å": [2.667, 2.712], "ICOHP_eV": [-1.61, -1.41], "ICOBI": [0.294, 0.245]}}, {"atoms": "10 Ir, bonded to 2 N of the added atoms", "rise_Å": 0.23, "Bader_charge_e": [-0.06, 0.51], "change_of_Löwdin_charge_e": 0.46, "back_bonds_an_atom": {"before": 8.0, "kept": 6.6, "broken": 1.4, "new": {"Ir": 1.0}}, "kept_back_bonds": {"to": "Ir", "length_Å": [2.674, 2.761], "ICOHP_eV": [-1.62, -1.25], "ICOBI": [0.298, 0.225]}}, {"atoms": "5 Ir, bonded to 3 N of the added atoms", "rise_Å": 0.48, "Bader_charge_e": [-0.06, 0.81], "change_of_Löwdin_charge_e": 0.7, "back_bonds_an_atom": {"before": 8.0, "kept": 5.8, "broken": 2.2, "new": {"Ir": 1.0}}, "kept_back_bonds": {"to": "Ir", "length_Å": [2.679, 2.814], "ICOHP_eV": [-1.63, -1.04], "ICOBI": [0.301, 0.197]}}], "broken_back_bonds_in_the_cell": 21}, "levels_eV": {"work_function_before_and_after": {"r²SCAN+rVV10": [5.73, 5.78], "RPBE": [5.4, 5.46], "rev-vdW-DF2": [5.8, 5.86]}, "its_change": {"r²SCAN+rVV10": 0.04, "RPBE": 0.06, "rev-vdW-DF2": 0.06}}, "other_structures": {"others_that_r²SCAN+rVV10_relaxed_to_within_0.01_to_0.2_eV_a_cell": 5}, "structure": {"about": "Relaxed in r²SCAN+rVV10, in Cartesian Å, and without its 32 deepest atoms.", "cell": [[10.844, 0.0, 0.0], [0.0, 10.844, 0.0], [0.0, 0.0, 27.0]], "added": ["N 0.05 6.05 10.96", "N 8.08 6.05 10.96", "N 5.50 7.59 10.95", "N 2.64 7.59 10.95", "N 1.34 2.99 10.89", "N 6.79 2.99 10.89", "N 4.07 5.09 10.67", "N 9.49 3.08 10.63", "N 9.49 10.57 10.55", "N 1.29 10.58 10.55", "N 6.84 10.58 10.55", "N 4.07 10.62 10.54"], "others": ["Ir 8.04 4.33 10.18", "Ir 0.09 4.33 10.18", "Ir 2.67 9.31 10.12", "Ir 5.46 9.31 10.12", "Ir 2.76 3.89 10.01", "Ir 5.37 3.89 10.01", "Ir 10.79 9.27 9.99", "Ir 8.18 9.27 9.99", "Ir 9.49 6.77 9.74", "Ir 4.07 6.90 9.71", "Ir 6.77 6.81 9.68", "Ir 1.36 6.81 9.68", "Ir 1.35 1.43 9.67", "Ir 6.78 1.43 9.67", "Ir 9.49 1.46 9.66", "Ir 4.07 1.42 9.59", "Ir 8.13 0.01 7.80", "Ir 10.84 0.01 7.80", "Ir 2.71 0.00 7.76", "Ir 5.42 0.00 7.76", "Ir 5.43 5.42 7.76", "Ir 2.70 5.42 7.76", "Ir 10.83 2.74 7.73", "Ir 8.14 2.74 7.73", "Ir 8.14 5.41 7.72", "Ir 10.84 5.41 7.72", "Ir 2.72 8.14 7.71", "Ir 5.42 8.14 7.71", "Ir 0.00 8.11 7.69", "Ir 8.13 8.11 7.69", "Ir 5.43 2.71 7.68", "Ir 2.70 2.71 7.68", "Ir 9.49 9.47 5.87", "Ir 4.07 4.08 5.87", "Ir 4.07 6.77 5.85", "Ir 9.49 1.32 5.85", "Ir 6.76 9.50 5.84", "Ir 1.37 9.50 5.84", "Ir 6.80 4.08 5.84", "Ir 1.34 4.08 5.84", "Ir 6.78 1.35 5.83", "Ir 1.35 1.35 5.83", "Ir 9.49 6.75 5.83", "Ir 6.78 6.78 5.82", "Ir 1.35 6.78 5.82", "Ir 9.49 4.04 5.81", "Ir 4.07 9.51 5.81", "Ir 4.07 1.36 5.81"]}, "run_times": ["r²SCAN+rVV10 relaxation of the starting surface in our DFT code, with other functionals' single points (80 atoms): 6,289 s on 16 vCPUs (Intel Xeon).", "r²SCAN+rVV10 relaxations of a gas in our DFT code, with other functionals' single points, 5 runs (1 to 4 atoms): 29 to 1,211 s each on 8 vCPUs (AMD EPYC, Intel Xeon).", "r²SCAN+rVV10 relaxations with the treatment undone, in our DFT code (80 atoms): 71 s on 32 vCPUs (AMD EPYC).", "r²SCAN+rVV10 relaxations of the surfaces that products leave behind, in our DFT code, with other functionals' single points, 2 runs (79 to 91 atoms): 1,375 to 3,211 s each on 32 vCPUs (Intel Xeon).", "basin hopping on the learned potentials PET-MAD-XS and PET-MAD-S (1.6), 2 runs (92 atoms): 2,028 to 2,395 s each on 16 vCPUs (AMD EPYC).", "random changes to structures, with no calculation, 2 runs: 8 to 9 s each on 4 vCPUs (AMD EPYC, Intel Xeon).", "relaxations with a learned potential, and not DFT, 5 runs (92 atoms): 2 to 16 s each on one shared H100.", "r²SCAN+rVV10 relaxations of a coverage's candidates in our DFT code, with other functionals' single points, 2 runs (92 atoms): 6,587 to 7,043 s each on 32 vCPUs (AMD EPYC, Intel Xeon)."]}